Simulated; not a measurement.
{"material": "amorphous Ge₄₅Ti₄₀Si₁₅ oxide", "family": "optical oxide films and glasses", "design": {"base": "Ge", "second": "Si", "second_percent": 15, "third": "Ti", "third_percent": 40, "fourth": null, "fourth_percent": 0}, "nominal_atomic_percent": {"Ge": 15.0, "O": 66.67, "Si": 5.0, "Ti": 13.33}, "method": "One cell of this glass, which learned potentials quenched from the melt and DFT then relaxed. One cell's values scatter about the glass's. Springs kept the hot anions from pairing. So fast a quench leaves more disorder than a real glass has, and the composition may really crystallise or unmix. VASP then calculated the cells in r²SCAN+rVV10 at one k-point, without spin. A cell counts as relaxed if no force is over 0.15 eV/Å. A learned potential proposes how the ions follow a strain or a field, and directions in which it slides are pinned. That can leave one cell's modulus a fifth too high. The moduli are Voigt's averages, an upper bound. Neighbours are counted within 1.32 times the cation's usual distance to its three nearest anions, and their means are over the cations. The mean bond length averages each kind of bond's median. The formation energy is from the elements' crystals and molecules, whose runs had their own cutoff and k-meshes, with no correction. The electrons' responses are plain r²SCAN's. The spectrum is of independent electrons on a finer mesh, with the empty bands raised by HSE06's shift. Tauc's line is fitted where α is 30,000 to 200,000 per cm, and no gap is given where it ends well below the cells' lowest transitions. The index is at 633 nm, from ε∞ in a finite field, with that spectrum's dispersion.", "check_against_measurements": {"summary": "Against measurements on dense films and bulk glasses of oxides and oxynitrides, this method's mean error, and its root-mean-square error in a change, were: density 1% low and 5% (45 cases); Young's modulus 18% low and 21% (29 cases); index 1% high and 3% (34 cases); dielectric constant κ 3% low and 37% (76 cases); Tauc gap 13% low and 23% (31 cases, and 1 with no value). Over amorphous materials of all sorts, they were 1% high and 2% for 50 bond lengths, and 1% high and 13% for 53 coordination numbers. No formation energy or thermal conductivity was compared.", "properties": {"density": {"bar": "met", "least_change_taken_as_resolved": "12%"}, "Young's modulus": {"bar": "missed, with an error in a change of 21% (23% among films), against a bar of 11% and 64% for predicting no change", "least_change_taken_as_resolved": "26%"}, "refractive index": {"bar": "missed, with an error in a change of 4.1% among films, against a bar of 3.5% and 19% for predicting no change", "least_change_taken_as_resolved": "7%"}, "dielectric constant κ": {"bar": "missed, with an error in a change of 37% (45% among films), against a bar of 15% and 90% for predicting no change", "least_change_taken_as_resolved": "57%"}, "Tauc gap": {"bar": "missed, with an error in a change of 23%, against a bar of 9% and 39% for predicting no change", "least_change_taken_as_resolved": "26%"}, "mean bond length": {"bar": "missed, with an error in a change of 2.7% among films, against a bar of 2% and 22% for predicting no change", "least_change_taken_as_resolved": "4%"}, "mean coordination number": {"bar": "missed, with an error in a change of 13% (15% among films), against a bar of 10% and 69% for predicting no change", "least_change_taken_as_resolved": "17%"}}}, "atoms_in_the_cell": {"Ge": 15, "O": 66, "Si": 5, "Ti": 13}, "density_g_per_cm3": 3.466, "youngs_modulus_gpa": 62.976, "mean_coordination": 4.576, "mean_bond_length_angstrom": 1.791, "formation_energy_ev_per_atom": -2.504, "static_dielectric_constant": 10.627, "refractive_index": 1.838, "tauc_gap_ev": 4.529, "bulk_modulus_gpa": 51.942, "shear_modulus_gpa": 24.26, "electronic_dielectric_constant": 3.263, "hse06_gap_between_levels_at_gamma_ev": 4.607, "failures": [], "structure_from_the_learned_potential": {"cubic_cell_side_angstrom": 11.201, "positions_angstrom": {"Ge": [[5.025, 8.525, 0.362], [5.155, 9.837, 8.646], [6.295, 3.966, 8.487], [0.697, 4.627, 1.038], [2.53, 8.549, 7.149], [9.249, 10.977, 2.453], [7.825, 0.22, 10.689], [0.709, 1.704, 5.255], [2.125, 7.325, 0.578], [0.682, 9.981, 1.389], [6.029, 1.139, 6.88], [8.733, 8.815, 4.855], [9.059, 5.198, 7.818], [1.632, 7.08, 4.513], [4.321, 5.806, 4.806]], "O": [[4.817, 0.597, 5.729], [0.475, 7.425, 3.266], [0.773, 6.019, 5.606], [10.443, 5.226, 1.817], [5.667, 5.499, 7.902], [5.891, 0.195, 8.352], [0.802, 7.441, 10.653], [10.333, 1.126, 1.266], [8.187, 10.041, 3.689], [6.531, 2.595, 4.145], [3.069, 6.431, 3.765], [8.956, 7.251, 4.053], [9.086, 1.194, 10.037], [1.593, 7.269, 8.069], [7.455, 0.794, 5.963], [7.673, 8.664, 6.244], [1.964, 5.794, 1.397], [10.046, 4.517, 6.548], [6.001, 0.251, 2.93], [0.988, 1.829, 10.597], [1.532, 0.421, 1.594], [2.597, 10.992, 9.978], [3.448, 2.564, 10.644], [6.274, 8.541, 8.236], [6.627, 7.83, 0.378], [5.164, 4.748, 3.759], [3.33, 4.708, 9.188], [4.895, 9.763, 10.347], [7.688, 9.864, 9.894], [5.686, 2.775, 7.359], [3.536, 11.002, 3.547], [3.967, 7.404, 7.478], [0.863, 4.349, 10.527], [9.099, 7.855, 9.839], [5.887, 3.649, 10.146], [2.328, 8.394, 5.405], [8.358, 10.455, 0.966], [8.931, 10.507, 7.732], [1.982, 8.852, 1.488], [1.087, 3.084, 1.82], [4.148, 0.708, 1.104], [0.175, 0.178, 8.719], [3.601, 9.957, 7.781], [2.281, 0.985, 5.557], [9.428, 7.886, 1.353], [10.812, 0.902, 6.279], [5.6, 6.877, 5.363], [0.235, 1.365, 3.632], [3.489, 5.06, 6.16], [1.342, 4.54, 7.727], [8.035, 6.564, 7.447], [2.227, 1.954, 8.216], [8.713, 1.261, 3.195], [8.05, 3.931, 8.433], [10.307, 8.492, 7.839], [10.327, 5.741, 8.899], [4.763, 9.372, 1.855], [10.707, 9.993, 2.67], [5.366, 3.153, 1.781], [10.255, 9.489, 5.413], [1.31, 9.919, 7.189], [3.791, 7.332, 0.038], [11.081, 10.147, 11.055], [0.869, 3.419, 5.338], [3.918, 2.379, 3.928], [6.466, 1.141, 11.112]], "Si": [[4.621, 10.91, 2.331], [5.239, 3.196, 3.402], [3.642, 0.96, 4.686], [0.435, 1.638, 2.085], [0.456, 4.612, 6.334]], "Ti": [[3.013, 5.767, 7.772], [8.286, 8.542, 0.095], [6.223, 7.049, 7.043], [7.218, 0.913, 4.132], [10.623, 10.381, 6.943], [2.002, 0.173, 8.279], [5.252, 2.466, 0.144], [2.621, 1.035, 0.033], [10.792, 0.667, 10.39], [1.996, 3.468, 9.358], [11.019, 7.36, 9.105], [10.072, 6.853, 2.67], [8.408, 8.892, 8.156]]}}, "structure_relaxed_by_dft": {"cubic_cell_side_angstrom": 11.169, "positions_angstrom": {"Ge": [[5.03, 8.474, 0.386], [5.143, 9.815, 8.646], [6.262, 3.997, 8.473], [0.699, 4.589, 1.042], [2.533, 8.544, 7.11], [9.204, 10.945, 2.449], [7.765, 0.204, 10.642], [0.715, 1.701, 5.252], [2.141, 7.269, 0.6], [0.664, 9.908, 1.397], [6.03, 1.155, 6.886], [8.68, 8.773, 4.829], [9.033, 5.204, 7.794], [1.625, 7.101, 4.47], [4.322, 5.837, 4.74]], "O": [[4.843, 0.597, 5.714], [0.454, 7.413, 3.22], [0.768, 6.033, 5.564], [10.402, 5.178, 1.812], [5.631, 5.507, 7.833], [5.891, 0.202, 8.355], [0.813, 7.388, 10.644], [10.285, 1.097, 1.274], [8.136, 10.007, 3.675], [6.512, 2.616, 4.172], [3.071, 6.481, 3.704], [8.91, 7.196, 4.052], [9.036, 1.174, 9.992], [1.621, 7.256, 8.046], [7.47, 0.819, 5.985], [7.617, 8.631, 6.223], [1.983, 5.733, 1.416], [10.018, 4.524, 6.52], [5.996, 0.276, 2.919], [0.964, 1.812, 10.585], [1.514, 0.386, 1.585], [2.59, 10.938, 9.952], [3.443, 2.554, 10.612], [6.244, 8.506, 8.224], [6.634, 7.774, 0.39], [5.146, 4.765, 3.693], [3.362, 4.687, 9.124], [4.883, 9.729, 10.351], [7.653, 9.803, 9.864], [5.628, 2.777, 7.383], [3.535, 10.963, 3.564], [3.98, 7.399, 7.395], [0.881, 4.34, 10.49], [9.085, 7.815, 9.81], [5.877, 3.727, 10.15], [2.311, 8.423, 5.362], [8.297, 10.421, 0.963], [8.887, 10.455, 7.708], [2.001, 8.812, 1.487], [1.099, 3.046, 1.821], [4.114, 0.672, 1.113], [0.165, 0.162, 8.704], [3.601, 9.942, 7.758], [2.288, 0.99, 5.575], [9.435, 7.872, 1.354], [10.784, 0.909, 6.289], [5.609, 6.902, 5.289], [0.244, 1.331, 3.635], [3.478, 5.074, 6.084], [1.353, 4.549, 7.686], [8.018, 6.589, 7.459], [2.209, 1.96, 8.194], [8.693, 1.27, 3.218], [8.019, 3.93, 8.406], [10.291, 8.464, 7.813], [10.318, 5.717, 8.88], [4.783, 9.321, 1.885], [10.657, 9.948, 2.68], [5.361, 3.117, 1.781], [10.203, 9.453, 5.394], [1.301, 9.903, 7.169], [3.805, 7.272, 0.041], [11.016, 10.083, 11.026], [0.872, 3.421, 5.308], [3.903, 2.383, 3.931], [6.392, 1.125, 11.029]], "Si": [[4.616, 10.866, 2.344], [5.223, 3.197, 3.399], [3.644, 0.961, 4.694], [0.433, 1.605, 2.086], [0.462, 4.625, 6.296]], "Ti": [[3.04, 5.763, 7.714], [8.275, 8.503, 0.1], [6.19, 7.067, 6.985], [7.195, 0.931, 4.149], [10.572, 10.341, 6.923], [1.985, 0.174, 8.264], [5.231, 2.494, 0.127], [2.617, 1.019, 0.038], [10.743, 0.648, 10.371], [2.001, 3.48, 9.303], [11.002, 7.337, 9.093], [10.023, 6.803, 2.658], [8.379, 8.834, 8.144]]}}, "run_times": ["melt and quench on the learned potential PET-MAD-S 1.6 (with VASP's single points, to correct its pressure), 6 runs (99 to 102 atoms): 8,168 to 12,811 s each on 4 vCPUs (AMD EPYC).", "r²SCAN+rVV10 relaxation in VASP, 6 runs (99 to 102 atoms): 688 to 2,841 s each on 16 vCPUs (AMD EPYC, Intel Xeon).", "r²SCAN response to a field in VASP, 4 runs (99 to 102 atoms): 2,881 to 4,097 s each on 16 vCPUs (AMD EPYC).", "r²SCAN+rVV10 force constants in VASP, 4 runs (99 to 102 atoms): 1,503 to 1,816 s each on 16 vCPUs (AMD EPYC).", "r²SCAN+rVV10 elastic constants in VASP, 5 runs (99 to 102 atoms): 1,656 to 3,212 s each on 16 vCPUs (AMD EPYC).", "HSE06 levels in VASP, 4 runs (99 to 102 atoms): 315 to 1,572 s each on 16 vCPUs (AMD EPYC).", "r²SCAN optical spectrum in VASP, 4 runs (99 to 102 atoms): 547 to 1,484 s each on 16 vCPUs (AMD EPYC, Intel Xeon).", "r²SCAN+rVV10 elastic constants in VASP, with no result: 3,276 s on 16 vCPUs (AMD EPYC)."]}